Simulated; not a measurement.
{"formula": "CuNbO3", "space_group": "Pnma", "property": "relaxed structure and formation energy", "method": {"name": "r²SCAN", "program": "dft", "known_error": "On oxides and halides in our tests, it missed measured formation enthalpies by 0.07 eV per atom and volumes by 1% on average. Its competing phases and elements may have used any of our builds. Put on one zero, their energies agreed within 0.13 meV per atom in nine of ten, but about one magnetic run in fifty ended in another state."}, "notes": ["The hull is built from a list of measured and predicted phases of these elements, in the same method. Most of those were relaxed by a learned potential and then loosely by DFT, which in a few left the potential's cell as it was.", "In our tests the cohesive energies of 22 transition metals missed by 0.4 eV per atom on average, and a compound carries its elements' errors in proportion.", "A label such as O1 counts that element's sites, in the structure's order.", "The formation energy is relative to fcc Cu, bcc Nb and O₂ molecules.", "r²SCAN binds monovalent Cu in oxides too weakly against divalent Cu and the metal, by about 0.1 eV for each Cu atom in our test against measurement. So it makes Cu₂O unstable against CuO and Cu, though the real one is stable.", "r²SCAN puts Cu's and Ag's filled d levels too high, so such a compound's gap is typically 0.8 to 1.5 eV too narrow, and can close."], "caution": "Some of these results are doubtful; see the notes after them.", "structure": {"cell": {"a": 5.629, "b": 7.718, "c": 5.175}, "sites": [["Cu", "4c", 0.0742, 0.25, 0.4806], ["Nb", "4a", 0, 0, 0], ["O", "4c", 0.0211, 0.25, 0.1104], ["O", "8d", 0.2004, 0.0559, 0.6935]], "relaxed_in": "r²SCAN", "before_relaxation": {"source": "a calculated one from the Open Quantum Materials Database", "space_group": "Pnma", "cell": {"a": 5.503, "b": 7.73, "c": 5.264}, "sites": [["Cu", "4c", 0.0445, 0.25, 0.4824], ["Nb", "4a", 0, 0, 0], ["O", "4c", 0.033, 0.25, 0.1068], ["O", "8d", 0.1879, 0.0552, 0.6819]]}}, "values": {"formation_energy_eV_per_atom": -2.079, "energy_above_hull_meV_per_atom": 97, "cohesive_energy_eV_per_atom": 5.85, "band_gap_eV": 0.52, "gap_is_direct": false, "least_direct_gap_eV": 0.55, "density_g_per_cm3": 6.04, "volume_Å3_per_atom": 11.24, "magnetic_order": "none", "dimensions_of_bonding": 3, "is_polar": false, "nearest_neighbours_Å": {"Cu–O": 1.94, "Nb–O": 1.99}, "neighbours": {"Cu": "4 O (1 at 1.94, 2 at 1.99 and 1 at 2.56 Å) [CuO₄, all to one side, with angles of 76, 88, 98 and 127°; 2 more O at 2.96 Å]", "Nb": "6 O (2 at 1.99, 2 at 2.01 and 2 at 2.02 Å) [NbO₆ octahedron]", "O1": "2 Cu at 1.94 and 2.56 Å and 2 Nb at 2.02 Å", "O2": "1 Cu at 1.99 Å and 2 Nb at 1.99 and 2.01 Å"}, "shortest_distances_of_other_pairs_Å": {"Cu–Nb": 3.08, "Cu–Cu": 3.69, "Nb–Nb": 3.82}, "lowest_mixture_of_other_formulas": [{"formula": "Nb2O5", "space_group": "C2/c", "share_of_atoms": 0.7, "formation_energy_eV_per_atom": -2.889, "structure_is_from": "the Materials Project"}, {"formula": "CuO", "space_group": "C2/c", "share_of_atoms": 0.2, "formation_energy_eV_per_atom": -0.771, "structure_is_from": "the Materials Project"}, {"formula": "Cu", "share_of_atoms": 0.1}], "energy_above_that_mixture_meV_per_atom": 97}, "measured": ["Measured on CuNbO3 (monoclinic, C2/m): band gap 2.0 eV.", "Measured on NbCuO3 (C2/m): band gap 2.0 eV.", "Measured on CuNbO3 (phase not stated): band gap 2.0 eV (approximate).", "Measured on CuNbO3 (C2/m): smallest direct gap 2.09 eV (powder, diffuse reflectance).", "Measured on NbCuO3 (C2/m): volume 13.54 Å³/atom (diffraction)."], "notes_on_the_results": {"notes": ["DFT reaches this structure both by itself and after a learned potential has taken the relaxation's first steps. No distortion of lower symmetry was looked for, except any that an order of spins or orbitals brings, so the crystal may be unstable against one.", "With a gap as narrow as this crystal's, r²SCAN can put the wrong valley lowest, as it does in Ge.", "Through its 4 O, Cu shares edges with 2 Nb, and corners with 2 Cu (Cu–O–Cu 109°) and 4 Nb. Through its 6 O, Nb shares edges with 2 Cu, and corners with 4 Cu and 6 Nb (Nb–O–Nb 146°).", "Another structure of this formula, a measured one (COD 1530352) in space group C2/m, lies 65 meV per atom below the crystal. That structure has a formation energy of −2.144 eV per atom and 13.7 Å³ per atom, and is listed with 20 atoms in its primitive cell. On its own mesh of k-points, that structure's gap is 1.2 eV in r²SCAN.", "No lower state came from starting with parallel or opposed spins.", "The band gap is indirect, from a point near k = (0.4, 0, 0) to the zone-boundary point k = (0.5, 0, 0.5). The least direct gap lies at the zone-boundary point k = (0.5, 0, 0.5). Here k is in the reciprocal axes of the conventional cell."]}, "run_times": {"relaxation_and_ground_state": ["The learned potential PET-MAD, first guess at the structure, which DFT may not use (20 atoms): 15 s on 4 vCPUs (AMD EPYC).", "r²SCAN single point, 7 runs (20 atoms): from 13 s (72 k-points, light settings) to 32 s (72 k-points, spin-polarised, light settings) on 4 vCPUs, summing to 2.6 min.", "r²SCAN relaxation (20 atoms, 90 k-points, 6 steps): 10 s on 16 vCPUs (AMD EPYC).", "r²SCAN relaxation (20 atoms, 36 k-points, 6 steps): 17 s on 4 vCPUs (AMD EPYC).", "r²SCAN single point with band energies, 2 runs (20 atoms, 96 k-points): 11 s (bands at 48 k-points) and 13 s (bands at 127 k-points) on 16 vCPUs (AMD EPYC).", "r²SCAN single point with band energies, 2 runs (20 atoms, 96 k-points, bands at 10 k-points): 20 s each on 4 vCPUs (Intel Xeon).", "Together these used 24 vCPU-minutes."]}}